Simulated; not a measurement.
{"formula": "Ba2Sr4Ca3", "space_group": "C2/m", "property": "plasma frequency and Fermi velocity", "method": {"name": "r²SCAN", "program": "The DFT code and BoltzTraP2 26.3.1", "known_error": "In our tests on 28 metals, its plasma frequencies missed the measured ones by 13% in the median and were mostly too high, most of all in the magnets Fe and FeSn, at 1.7 and 2.6 times the measured."}, "notes": ["BoltzTraP2 interpolated the bands from 6641 irreducible k-points. The sums over the Fermi surface are at 300 K, without spin–orbit coupling. The plasma frequency is Drude's, unscreened. All electrons are taken to have one mean free path λ, which isn't calculated. Correlations that make electrons heavier are left out.", "These are the figures of the magnetic order that is given, and can change much with that order."], "caution": "The crystal's structure or ground state is in some doubt; see the notes after the results.", "structure": {"cell": {"a": 20.514, "b": 4.627, "c": 11.09, "beta": 112.06}, "sites": [["Ba", "4i", 0.3404, 0, 0.0148], ["Sr", "4i", 0.2302, 0, 0.3338], ["Sr", "4i", 0.444, 0, 0.6716], ["Ca", "2a", 0, 0, 0], ["Ca", "4i", 0.1033, 0, 0.6505]], "relaxed_in": "r²SCAN", "starting_structure": "a calculated one from the Alexandria database"}, "values": {"plasma_frequency_eV": 0.71, "rms_fermi_velocity_1e5_m_per_s": 1.82, "resistivity_times_mean_free_path_1e-16_ohm_m2": 208, "lowest_plasma_frequency_eV": 0.4, "highest_plasma_frequency_eV": 0.83, "resistivity_times_mean_free_path_along_best_axis_1e-16_ohm_m2": 157, "resistivity_times_mean_free_path_along_worst_axis_1e-16_ohm_m2": 447, "spin_polarisation_of_current_percent": -59}, "ground_state": {"method": "r²SCAN", "program": "dft", "energy_above_hull_meV_per_atom": null, "magnetic_order": "ferrimagnetic"}, "notes_on_the_results": {"notes": ["The plasma frequency is 0.83 eV along b, 0.82 at 11° from [101] and 0.40 at 21° from c, with a root mean square of 0.71.", "The resistivity times λ is 157 × 10⁻¹⁶ Ω m² along b, 173 at 19° from the normal to the bc plane and 447 at 19° from c, with a harmonic mean of 208.", "The mean plasma frequency is 0.32 eV for the majority spin and 0.63 eV for the minority spin, which add in squares. In these sums the two spins have 0.15 and 0.16 states per eV and atom, with root-mean-square velocities of 1.18 and 2.26 × 10⁵ m/s. With one relaxation time, the current's spin polarisation is 59%, in favour of the minority spin.", "The remaining notes are on the crystal's structure and ground state.", "The spin density's absolute value adds up to 4.74 μB per formula unit, and the moments within atomic spheres, without their signs, to 0.18. Before it's relaxed, this state lies 31 meV per atom below the one without spin. Another pattern of the spins is too close in energy to rank, so the pattern is in doubt, and with it the bands near the Fermi level. DFT often gives a metal weak moments that the real one lacks, so this one's may not be real.", "In its magnetic order, a distortion shifts atoms by up to 0.06 Å, which is averaged out in the structure that is given.", "The energy above the hull has no value, since the competing phases weren't searched for spins that no one atom holds, which could lower them too."]}, "run_times": {"this_property": ["r²SCAN single point with band energies, 4 runs (9 atoms, 192 k-points, spin-polarised): from 9.6 min (bands at 50 k-points) to 21 min (bands at 128 k-points) on 4 vCPUs (Intel Xeon), summing to 61 min.", "r²SCAN single point with band energies, 25 runs (9 atoms, 192 k-points, spin-polarised): from 3.3 min (bands at 320 k-points) to 12 min (bands at 1,107 k-points) on 16 vCPUs (Intel Xeon), summing to 2.8 h.", "BoltzTraP2, band interpolation and Boltzmann transport, 5 runs (9 atoms, 17 bands): from 4 s (128 irreducible k-points) to 32 s (2,318 irreducible k-points) on 4 vCPUs, summing to 63 s.", "BoltzTraP2, band interpolation and Boltzmann transport (9 atoms, 17 bands, 6,641 irreducible k-points): 2.1 min on 32 vCPUs (AMD EPYC).", "Together these used 50 vCPU-hours."]}}